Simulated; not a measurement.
{"formula": "CsInTe2", "space_group": "C2/c", "property": "relaxed structure and ground state", "method": {"name": "rVV10", "program": "VASP 6.6.1", "in_general": "The crystal is relaxed with density functional theory in VASP, a plane-wave PAW code, using rVV10, a nonlocal van der Waals functional, with spin. DFT starts from a learned potential's guess (PET-MAD or PET-OMat) where that lies near the starting structure, and from the starting structure too where the guess goes far. A few collinear magnetic orders are tried wherever a moment survives, and the relaxation keeps the starting symmetry unless such an order lowers it. All this is at 0 K, for perfectly ordered crystals, without zero-point energy, spin–orbit coupling or a Hubbard U. VASP gives the energies, forces and stresses, and our own optimiser moves the atoms and the cell, with the stress corrected for the finite cutoff.", "caveats": ["Spin–orbit coupling, which is left out, may narrow this gap. In our tests on 257 tellurides, pooled over methods from PBE and r²SCAN to hybrids and G₀W₀, it took 0.2 eV off the gap in the median, and up to 0.6."]}, "structure": {"cell": {"a": 12.571, "b": 12.553, "c": 18.231, "beta": 103.16}, "sites": [["Cs", "8f", 0.0471, 0.2099, 0.3982], ["Cs", "8f", 0.2094, 0.4507, 0.1141], ["In", "8f", 0.0939, 0.1649, 0.6614], ["In", "8f", 0.1547, 0.4158, 0.8354], ["Te", "4e", 0, 0.4403, 0.25], ["Te", "4e", 0, 0.9791, 0.25], ["Te", "8f", 0.0769, 0.2797, 0.9362], ["Te", "8f", 0.1817, 0.0329, 0.5616], ["Te", "8f", 0.2335, 0.2067, 0.2555]], "relaxed_in": "rVV10", "starting_structure": "a measured one from the Crystallography Open Database", "before_relaxation": {"space_group": "C2/c", "cell": {"a": 12.355, "b": 12.362, "c": 18.105, "beta": 99.89}, "sites": [["Cs", "8f", 0.0361, 0.1874, 0.3966], ["Cs", "8f", 0.2154, 0.4372, 0.1108], ["In", "8f", 0.1031, 0.1877, 0.6654], ["In", "8f", 0.1458, 0.4369, 0.8336], ["Te", "4e", 0, 0.4222, 0.25], ["Te", "4e", 0, 0.9527, 0.25], ["Te", "8f", 0.0461, 0.3127, 0.9304], ["Te", "8f", 0.2049, 0.0614, 0.5698], ["Te", "8f", 0.235, 0.1878, 0.2507]]}}, "values": {"volume_Å3_per_atom": 43.77, "density_g_per_cm3": 4.77, "formation_energy_eV_per_atom": -0.727, "band_gap_eV": 1.13, "least_direct_gap_eV": 1.13, "magnetic_order": "none"}, "measured": ["Measured at an unlisted temperature: a = 12.355 Å, b = 12.362 Å, c = 18.105 Å and β = 99.89° (Lin et al., Inorganic Chemistry, 2013; COD 4336326). The relaxed volume is 2.8% larger. In the measured cell, the relaxed fractional coordinates put the farthest atom 0.56 Å from its measured place."], "notes_on_the_results": {"notes": ["Relaxed CsInTe₂: space group C2/c, 32 atoms in the primitive cell, 43.77 Å³ per atom, 4.77 g/cm³", "Neighbours: Cs1 has 8 Te at 3.79 to 4.63 Å and 2 Cs at 4.39 and 4.51 Å. Cs2 has 7 Te at 3.90 to 4.19 Å [1 more Te at 4.87 Å]. In1 and In2 have 4 Te at 2.84 to 2.86 Å [InTe₄ tetrahedron, angles 101 to 116°]. Te1, Te2 and Te5 have 2 In at 2.84 to 2.85 Å (101° apart) and 4 Cs at 3.88 to 4.01 Å. Te3 has 2 In at 2.84 and 2.85 Å (103° apart) and 3 Cs (1 at 3.80, 1 at 3.93 and 1 at 4.19 Å). Te4 has 2 In at 2.86 Å (102° apart) and 4 Cs at 3.79 to 4.63 Å.", "DFT ends in this structure from a learned potential's guess, which lay near the starting structure.", "Formation energy: −0.727 eV per atom, from bcc Cs (space group Im-3m), fcc In (space group Fm-3m, not its usual form) and trigonal Te (space group P3_121).", "Magnetism: no moments survive from a start with parallel spins.", "Band gap (rVV10): 1.13 eV, direct, at Γ. Spin–orbit coupling, which is left out, may narrow this gap. In our tests on 257 tellurides, pooled over methods from PBE and r²SCAN to hybrids and G₀W₀, it took 0.2 eV off the gap in the median, and up to 0.6."]}, "run_times": {"this_calculation": ["The learned potential PET-MAD, first guess at the structure, which DFT may not use (32 atoms): 13 s on 4 vCPUs (AMD EPYC).", "VASP, rVV10 single point (32 atoms, 4 k-points, spin-polarised, light settings): 4.3 min on 32 vCPUs (AMD EPYC).", "The learned potential PET-OMat, finite-difference Hessian to precondition DFT's relaxation, 2 runs (32 atoms): 10 to 11 s each on 4 vCPUs (Intel Xeon).", "VASP, rVV10 relaxation, 2 runs (32 atoms): 19 min (18 k-points, 3 steps) and 49 min (4 k-points, 17 steps) on 32 vCPUs (AMD EPYC).", "VASP, rVV10 single point with band energies (32 atoms, 9 k-points, bands at 49 k-points): 30 min on 32 vCPUs (AMD EPYC).", "Together these used 54 vCPU-hours."]}}